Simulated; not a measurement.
{"series": "Si atoms through sheets with a divacancy", "what_changes": "the sheet", "about": "These values are gathered from the members' own records, and the series may have further members that aren't given here. A pair of members is compared in the methods that have both. The methods disagree on it if two put it in opposite orders, each by more than any stated margin, and it's otherwise too close to tell if one is within that margin. Signs are counted likewise. A percentage is null where the mean size is within the margin. Agreement between methods doesn't show that they're right.", "quantities": [{"quantity": "the barrier for one neutral atom to pass through, from where it lands on the upper face (0 where it falls into the opening; a low one can hide a deep trap, as it leaves out the energy to get away), in eV", "methods_and_checks": ["Plane-wave PAW DFT in VASP 6.6.1, on a neutral, free-standing sheet. r²SCAN+rVV10 (in TaS₂ and NbS₂, rev-vdW-DF2) relaxed the minima and paths, which the learned potential PET-MAD-S 1.6 proposed, and the other functionals are single points at its structures. Energies are static, with no zero-point terms. This kind missed its only measured barrier: r²SCAN+rVV10 gives 4.2 eV for H through flat graphene, four times the 1.0 eV that one lab infers for it (Sun et al., arXiv:1912.09220), perhaps of another process. H's binding to graphene is within 3% of a value inferred from its lifetime on graphite, and Si's bond in graphene's vacancy within 4% of its imaged length. Six of seven observed sites or moments are right. The exception is H on h-BN, which is seen on B in a thin film, and here rests unbonded. Nothing is checked for the chalcogenides, or for a barrier at a defect. The search can miss a lower path or minimum. Two random cases that were searched again, harder and from another seed, gave the same within 1 meV, which is too few to say how often. The cell's size is still untested for atoms. The other functionals are at the main one's lattice constant, so part of their spread is strain. In graphene and h-BN, RPBE gains about 0.8 eV for each Å by which the sheet's bonds lengthen in all, which can be most of a low barrier, and rev-vdW-DF2 a third of that. "], "members": [{"member": "graphene", "note": "A trap lies on the path, out of which the atom has to climb about 5.6 eV in r²SCAN+rVV10, more than the barrier from above. In r²SCAN+rVV10 the top lies 2.6 eV under the free atom, so the barrier and any rate are only those of moving between two bound sites, and not of getting free. In r²SCAN+rVV10 the opening holds the atom 7.7 eV more tightly than the perfect sheet's face does, so getting away costs more than passing.", "r²SCAN+rVV10": 0.32, "HSE06+D3(BJ)": 0.4, "rev-vdW-DF2": 0.43, "RPBE+D3(0)": 0.49}, {"member": "monolayer h-BN", "note": "A trap lies on the path, out of which the atom has to climb about 0.7 eV in r²SCAN+rVV10, more than the barrier from above. In r²SCAN+rVV10 the top lies 8.6 eV under the free atom, so the barrier and any rate are only those of moving between two bound sites, and not of getting free. In r²SCAN+rVV10 the opening holds the atom 8.6 eV more tightly than the perfect sheet's face does, so getting away costs more than passing.", "r²SCAN+rVV10": 0.25, "HSE06+D3(BJ)": 0.33, "rev-vdW-DF2": 0.28, "RPBE+D3(0)": 0.31}], "agreement": {"margin": 0.1, "all methods": {"on_each_member's_sign": {"agree": 2, "disagree": 0}, "on_each_pair's_order": {"agree": 0, "disagree": 0, "too_close_to_tell": 1}}, "HSE06+D3(BJ) against r²SCAN+rVV10": {"on_each_member's_sign": {"agree": 2, "disagree": 0}, "on_each_pair's_order": {"agree": 0, "disagree": 0, "too_close_to_tell": 1}, "mean_difference": 0.08, "mean_absolute_difference_as_percent_of_the_mean_size": 28.1, "mean_absolute_difference_in_changes_between_members_as_percent_of_their_mean_size": null}, "rev-vdW-DF2 against r²SCAN+rVV10": {"on_each_member's_sign": {"agree": 2, "disagree": 0}, "on_each_pair's_order": {"agree": 0, "disagree": 0, "too_close_to_tell": 1}, "mean_difference": 0.07, "mean_absolute_difference_as_percent_of_the_mean_size": 24.6, "mean_absolute_difference_in_changes_between_members_as_percent_of_their_mean_size": null}, "RPBE+D3(0) against r²SCAN+rVV10": {"on_each_member's_sign": {"agree": 2, "disagree": 0}, "on_each_pair's_order": {"agree": 0, "disagree": 0, "too_close_to_tell": 1}, "mean_difference": 0.115, "mean_absolute_difference_as_percent_of_the_mean_size": 40.4, "mean_absolute_difference_in_changes_between_members_as_percent_of_their_mean_size": null}}}, {"quantity": "the atom's binding energy in the deepest minimum that was found at the opening with the sheet's atoms in their places, from the free atom (positive where it binds), in eV", "methods_and_checks": ["Plane-wave PAW DFT in VASP 6.6.1, on a neutral, free-standing sheet. r²SCAN+rVV10 (in TaS₂ and NbS₂, rev-vdW-DF2) relaxed the minima and paths, which the learned potential PET-MAD-S 1.6 proposed, and the other functionals are single points at its structures. Energies are static, with no zero-point terms. This kind missed its only measured barrier: r²SCAN+rVV10 gives 4.2 eV for H through flat graphene, four times the 1.0 eV that one lab infers for it (Sun et al., arXiv:1912.09220), perhaps of another process. H's binding to graphene is within 3% of a value inferred from its lifetime on graphite, and Si's bond in graphene's vacancy within 4% of its imaged length. Six of seven observed sites or moments are right. The exception is H on h-BN, which is seen on B in a thin film, and here rests unbonded. Nothing is checked for the chalcogenides, or for a barrier at a defect. The search can miss a lower path or minimum. Two random cases that were searched again, harder and from another seed, gave the same within 1 meV, which is too few to say how often. The cell's size is still untested for atoms. The other functionals are at the main one's lattice constant, so part of their spread is strain. In graphene and h-BN, RPBE gains about 0.8 eV for each Å by which the sheet's bonds lengthen in all, which can be most of a low barrier, and rev-vdW-DF2 a third of that. "], "members": [{"member": "graphene", "r²SCAN+rVV10": 8.23, "HSE06+D3(BJ)": 8.46, "rev-vdW-DF2": 7.57, "RPBE+D3(0)": 6.91}, {"member": "monolayer h-BN", "r²SCAN+rVV10": 9.35, "HSE06+D3(BJ)": 9.57, "rev-vdW-DF2": 8.73, "RPBE+D3(0)": 8.3}], "agreement": {"margin": 0.1, "all methods": {"on_each_member's_sign": {"agree": 2, "disagree": 0}, "on_each_pair's_order": {"agree": 1, "disagree": 0}}, "HSE06+D3(BJ) against r²SCAN+rVV10": {"on_each_member's_sign": {"agree": 2, "disagree": 0}, "on_each_pair's_order": {"agree": 1, "disagree": 0}, "mean_difference": 0.225, "mean_absolute_difference_as_percent_of_the_mean_size": 2.6, "mean_absolute_difference_in_changes_between_members_as_percent_of_their_mean_size": 0.9}, "rev-vdW-DF2 against r²SCAN+rVV10": {"on_each_member's_sign": {"agree": 2, "disagree": 0}, "on_each_pair's_order": {"agree": 1, "disagree": 0}, "mean_difference": -0.64, "mean_absolute_difference_as_percent_of_the_mean_size": 7.3, "mean_absolute_difference_in_changes_between_members_as_percent_of_their_mean_size": 3.6}, "RPBE+D3(0) against r²SCAN+rVV10": {"on_each_member's_sign": {"agree": 2, "disagree": 0}, "on_each_pair's_order": {"agree": 1, "disagree": 0}, "mean_difference": -1.18, "mean_absolute_difference_as_percent_of_the_mean_size": 13.5, "mean_absolute_difference_in_changes_between_members_as_percent_of_their_mean_size": 24.1}}}]}